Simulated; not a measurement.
{"film": "amorphous In–Ga oxide (In:Ga = 1:2)", "defect": "one H in an oxygen vacancy", "method": "Plane-wave PAW DFT in VASP 6.6.1, with the potentials In_d, Ga_d_GW, Zn, O and H, at 450 eV, in a periodic amorphous cell of about 72 metal atoms, made self-consistent at the one k-point (¼, ¼, ¼). Each run begins with a rough one in PBEsol, which in a charged cell gives a BRMIX warning, as it starts from neutral atoms. Every run is a single point at a structure that r²SCAN relaxed in our DFT code, in a cell that a learned potential had quenched. A defect's structure is a minimum from a search about one site. It needn't be the lowest there, nor its charge the stable one. The cell has one defect for about 100 O, and a uniform background cancels any charge. Its O are matched to the perfect film's by the least movement, which also names any vacant site, and a distance from the defect is from the nearest of that site and its H. r²SCAN and LAK are meta-GGAs, and HSE06 is a screened hybrid. A hyperfine coupling, as ESR or ENDOR sees it, is between the cell's one unpaired electron and a nucleus, with the atoms at rest, scalar relativity and no spin–orbit coupling. It has an isotropic (Fermi contact) part and a dipolar one, and its principal values include both. The core's polarisation is included for O, and left out for the metals. The nuclear g-factors are 5.586 for ¹H, −0.758 for ¹⁷O, 1.231 for ¹¹⁵In, 1.344 for ⁶⁹Ga and 0.350 for ⁶⁷Zn, from PySCF's table. An atom's spin is that within its own sphere, so the atoms' spins add up to less than one, and H's small sphere holds only about 37% of a neutral H atom's. The spread is the share of the atoms over which the spin lies, by the participation ratio of their spins' sizes. The pattern's standard deviation is that in field of all the ESR lines together, resolved splittings included, from the couplings of all the cell's In, Ga and H, taken as those isotopes, over all directions, at a g of 2 and in a much greater field. It isn't one line's width, and where one nucleus gives most of it, ESR may see separate lines. In, Ga and Zn count as bonded to O within 2.65, 2.35 and 2.5 Å, and to H within 2.45, 2.2 and 2.25, and H to O within 1.3.", "film's_making": "The film is modelled by 8 cubic, periodic and stoichiometric cells of 180 atoms, with no surface and no hydrogen of their own. A learned potential cooled each from a melt, at 10 K/ps from 1,900 to 700 K, at no pressure. r²SCAN relaxed the cells to zero pressure, though a cube keeps a shear stress of about 1 GPa, and aged them: it put a vacancy (neutral, and +2) or a proton at each O, or a hydride beside each metal atom, relaxed, undid that and relaxed again, and kept any form that was over 0.04 eV lower with no O–O or metal–metal bond. A wider search can still find lower ones. A sputtered or ALD film isn't made so, and its structure may differ.", "known_errors": "Such a form is almost never the stable one, and many sites have none. Of about 2,100, 99% lay over the mean of the two neighbouring charges in HSE06, and a neutral H atom by 1.7 to 3.2 eV. In eight small radicals in r²SCAN, each element's largest principal values were on average within 3% of those of PySCF with all electrons. In another, whose spin lies in a p orbital of O, r²SCAN's isotropic part there was 50% too large, and HSE06's 4%. At a Zn with spin in its d shell, the core's term that is left out can exceed the isotropic coupling. In six defects' cells in r²SCAN, four k-points moved the largest isotropic coupling by at most 3%, though in three the gap closed, so a larger cell, which wasn't tried, might not hold the electron so. LAK's and HSE06's values are at r²SCAN's structure, and would differ at their own. No second code has repeated a film.", "lab_check": "Against the largest principal values at ten nuclei, of interstitial Zn in ZnSe, H in CaF₂, muonium in MgO and the radicals ZnH, GaO and InO, HSE06's median miss was 5%, with eight within 30%, which passes our bars of 15% and three quarters. r²SCAN's was 5%, and LAK's 6%. But the only Ga and In among them, in GaO and InO, were 46 and 68% too small in HSE06, 30 and 44% in r²SCAN, and 10 and 12% in LAK. We found no measured coupling of a vacancy, or in a film.", "series": "Hyperfine couplings: single H atoms in oxygen vacancies in amorphous In–Ga oxide (In:Ga = 1:2)", "cell": {"name": "cell 8, site 72", "atoms_with_no_defect": "In24 Ga48 O108", "side_Å": 13.18, "film's_density_g/cm³": 5.82}, "charge": "0", "hydrogen_is": "H on metal", "metals_about_the_vacant_site_in_the_perfect_film": "InGa2", "atoms_within_4_Å_of_the_defect_or_described_below,_by_their_numbers_in_this_cell,_xyz_in_Å": "the vacant site: -0.16 -0.11 0.70; H 179: 0.00 0.00 0.00; Ga 42: -0.10 -1.56 -0.44; In 5: 0.13 2.02 0.15; O 165: 0.17 1.34 2.16; Ga 69: -1.06 0.17 2.82; O 117: -2.08 -1.27 -0.75; O 175: 1.66 -1.99 0.34; O 140: 0.63 1.94 -1.98; O 80: 0.30 -1.83 -2.22; Ga 25: -2.49 0.37 -1.52; O 163: -1.56 -1.65 2.90; O 167: -0.49 -3.29 0.38; O 120: -2.71 0.90 2.51; O 89: -1.70 2.89 0.39; O 162: 2.14 2.64 0.50; O 75: -1.58 0.36 -3.17; Ga 53: 3.33 -1.28 -0.10; O 148: 3.07 -0.67 -1.84; Ga 40: -1.76 -3.22 1.91; O 118: 3.66 0.08 1.16; O 159: -0.30 0.02 4.56; Ga 32: 1.49 -3.62 1.22; Ga 34: -0.61 1.94 -3.38; Ga 38: 2.08 -1.86 -2.84; In 21: -1.01 -1.56 -3.90; In 4: -3.47 3.27 -0.68; In 7: 2.61 2.10 -2.53; O 137: -4.28 0.13 -1.86", "electrons": "one more than O²⁻, OH⁻, H⁻ and H₂ need", "spin's_spread": {"r²SCAN": 0.028, "LAK": 0.028, "HSE06": 0.026}, "atom_with_the_most_spin_in_its_sphere": {"r²SCAN": "Ga 25", "LAK": "Ga 25", "HSE06": "Ga 25"}, "nuclei,_which_are_any_H_and_the_atoms_with_the_most_spin_or_contact_density": [{"nucleus": "¹H of atom 179", "neighbours_(and_how_many_O_each_metal_has)": "Ga at 1.63 Å (4 O), In at 2.03 Å (4 O); nearest O at 2.55 and 2.55 Å", "spin_in_s,_p_and_d": {"r²SCAN": "0.005 0.000 0.000", "LAK": "0.005 0.000 0.000", "HSE06": "0.004 0.000 0.000"}, "isotropic_coupling_MHz": {"r²SCAN": 20.0, "LAK": 18.7, "HSE06": 16.8}, "principal_values_MHz": {"r²SCAN": [17.5, 18.6, 24.0], "LAK": [16.3, 17.3, 22.7], "HSE06": [14.1, 15.2, 21.1]}}, {"nucleus": "⁶⁹Ga of atom 25", "neighbours": "O at 1.84, 1.86 and 1.88 Å; nearest metal Ga at 3.01 Å", "from_the_defect_Å": 2.94, "in_the_perfect_film": "O at 1.83, 1.83, 1.84 and 1.87 Å; nearest metal Ga at 3.02 Å", "moved_from_there_Å": 0.11, "spin_in_s,_p_and_d": {"r²SCAN": "0.130 0.123 0.001", "LAK": "0.137 0.123 -0.001", "HSE06": "0.133 0.124 0.004"}, "isotropic_coupling_MHz": {"r²SCAN": 2536, "LAK": 2701, "HSE06": 2557}, "principal_values_MHz": {"r²SCAN": [2459, 2459, 2689], "LAK": [2618, 2619, 2866], "HSE06": [2478, 2479, 2715]}}, {"nucleus": "¹⁷O of atom 89", "neighbours_(and_how_many_O_each_metal_has)": "In at 2.04 Å (4 O), In at 2.11 Å (4 O), In at 2.24 Å (6 O)", "from_the_defect_Å": 3.38, "in_the_perfect_film": "Ga at 1.84 Å (4 O), In at 2.15 Å (5 O), In at 2.18 Å (5 O)", "moved_from_there_Å": 1.46, "spin_in_s,_p_and_d": {"r²SCAN": "0.008 0.097 0.000", "LAK": "0.008 0.103 0.000", "HSE06": "0.009 0.091 0.000"}, "isotropic_coupling_MHz": {"r²SCAN": -70, "LAK": -73, "HSE06": -71}, "principal_values_MHz": {"r²SCAN": [-51, -51, -108], "LAK": [-55, -56, -110], "HSE06": [-53, -53, -108]}}, {"nucleus": "¹⁷O of atom 137", "neighbours_(and_how_many_O_each_metal_has)": "Ga at 1.84 Å (3 O), Ga at 1.93 Å (5 O), In at 2.10 Å (6 O)", "from_the_defect_Å": 4.67, "in_the_perfect_film": "Ga at 1.83 Å (4 O), Ga at 1.92 Å (5 O), In at 2.11 Å (6 O)", "moved_from_there_Å": 0.19, "spin_in_s,_p_and_d": {"r²SCAN": "0.005 0.073 0.000", "LAK": "0.006 0.075 0.000", "HSE06": "0.006 0.069 0.000"}, "isotropic_coupling_MHz": {"r²SCAN": -46.8, "LAK": -50.4, "HSE06": -45.9}, "principal_values_MHz": {"r²SCAN": [-32.0, -32.0, -76.5], "LAK": [-35.8, -36.4, -79.0], "HSE06": [-31.3, -31.5, -74.8]}}, {"nucleus": "¹¹⁵In of atom 4", "neighbours": "O at 2.05, 2.09, 2.11 and 2.11 Å; nearest metal Ga at 3.18 Å", "from_the_defect_Å": 4.82, "in_the_perfect_film": "O at 2.05, 2.06, 2.13, 2.15 and 2.55 Å; nearest metal Ga at 3.19 Å", "moved_from_there_Å": 0.21, "spin_in_s,_p_and_d": {"r²SCAN": "0.003 0.006 0.007", "LAK": "0.001 0.005 0.007", "HSE06": "0.005 0.008 0.007"}, "isotropic_coupling_MHz": {"r²SCAN": 94, "LAK": 33, "HSE06": 122}, "principal_values_MHz": {"r²SCAN": [80, 83, 119], "LAK": [19, 22, 59], "HSE06": [107, 109, 150]}}, {"nucleus": "¹¹⁵In of atom 21", "neighbours": "O at 2.12, 2.14, 2.15, 2.15 and 2.18 Å; nearest metal Ga at 2.99 Å", "from_the_defect_Å": 4.32, "in_the_perfect_film": "O at 2.12, 2.13, 2.13, 2.16 and 2.21 Å; nearest metal Ga at 2.98 Å", "moved_from_there_Å": 0.05, "spin_in_s,_p_and_d": {"r²SCAN": "0.006 0.003 0.001", "LAK": "0.006 0.003 0.001", "HSE06": "0.006 0.003 0.001"}, "isotropic_coupling_MHz": {"r²SCAN": 195, "LAK": 161, "HSE06": 168}, "principal_values_MHz": {"r²SCAN": [191, 191, 204], "LAK": [157, 157, 170], "HSE06": [163, 163, 176]}}, {"nucleus": "¹¹⁵In of atom 7", "neighbours": "O at 2.04, 2.04, 2.07 and 2.17 Å; nearest metal Ga at 3.10 Å", "from_the_defect_Å": 4.2, "in_the_perfect_film": "O at 2.05, 2.05, 2.06 and 2.15 Å; nearest metal Ga at 3.08 Å", "moved_from_there_Å": 0.04, "spin_in_s,_p_and_d": {"r²SCAN": "0.002 0.001 0.000", "LAK": "0.002 0.001 0.000", "HSE06": "0.002 0.001 0.000"}, "isotropic_coupling_MHz": {"r²SCAN": 66.3, "LAK": 50.8, "HSE06": 56.1}, "principal_values_MHz": {"r²SCAN": [65.2, 65.2, 68.6], "LAK": [49.7, 49.7, 53.0], "HSE06": [54.9, 55.0, 58.4]}}], "ESR_pattern's_standard_deviation_mT": {"whole": {"r²SCAN": 104.1, "LAK": 109.5, "HSE06": 104.6}, "without_the_nucleus_that_adds_most": {"r²SCAN": 23.6, "LAK": 18.2, "HSE06": 22.3}}, "run_times": ["r²SCAN single point with spin, and hyperfine couplings, in VASP (180 atoms): 2,101 s on 16 vCPUs (AMD EPYC).", "LAK single point with spin, and hyperfine couplings, in VASP (180 atoms): 1,778 s on 16 vCPUs (AMD EPYC).", "HSE06 single point with spin, and hyperfine couplings, in VASP (180 atoms): 3,872 s on 32 vCPUs (AMD EPYC)."]}